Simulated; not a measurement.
{"formula": "Rb2U3O8(SeO3)2", "space_group": "P-1", "property": "electric field gradients and quadrupole couplings", "method": {"name": "r²SCAN", "program": "dft", "known_error": "In our tests on 74 crystals, 83 quadrupole couplings of various elements lay typically 10% from the measured ones, and within 25% four times in five, though small ones can be far off."}, "notes": ["The gradients are for atoms at rest. Vzz is the tensor's principal value of largest size. A coupling is the size of eQVzz/h, for the isotope's tabulated quadrupole moment Q (Stone, IAEA, INDC(NDS)-0833, 2021). A site's number counts its element's sites in the structure's order. The gradients are calculated with harder PAW data than usual, which can change the gradients at elements other than U by about a tenth.", "Spin–orbit coupling is left out, which can move the gradients at and beside U. In our tests it moved some heavy elements' by next to nothing, and Bi's in Bi₂Se₃ by over half.", "The remaining notes are on the crystal's structure and ground state.", "Where empty 5f levels set the gap, that in r²SCAN can be far narrower than a hybrid functional's, and we haven't tested it against measurement.", "With spin–orbit coupling a gap in r²SCAN is usually too narrow, so it needn't be nearer the real one than the gap without."], "caution": "Some of these results are doubtful; see the notes after them.", "structure": {"cell": {"a": 7.077, "b": 7.302, "c": 8.463, "alpha": 108.67, "beta": 102.43, "gamma": 100.56}, "sites": [["Rb", "2i", 0.2963, 0.629, 0.1632], ["U", "1a", 0, 0, 0], ["U", "2i", 0.4038, 0.8158, 0.7719], ["Se", "2i", 0.1659, 0.3163, 0.4404], ["O", "2i", 0.0462, 0.2077, 0.9287], ["O", "2i", 0.0441, 0.7352, 0.7282], ["O", "2i", 0.2686, 0.5621, 0.4843], ["O", "2i", 0.2878, 0.197, 0.3042], ["O", "2i", 0.3148, 0.9764, 0.0106], ["O", "2i", 0.3812, 0.0061, 0.6816], ["O", "2i", 0.4169, 0.6099, 0.8461]], "relaxed_in": "r²SCAN", "starting_structure": "a guess, made by putting other elements into another crystal's structure, and relaxing or resizing it with learned potentials"}, "values": {"sites": {"Rb": {"Vzz_1e21_V_per_m2": 1.59, "asymmetry": 0.59, "isotope": "87Rb", "quadrupole_coupling_size_MHz": 5.13, "highest_NQR_line_MHz": 2.71}, "U1": {"Vzz_1e21_V_per_m2": -80.1, "asymmetry": 0.83, "Vzz_axis": "at 89° to its shortest bond (to O)"}, "U2": {"Vzz_1e21_V_per_m2": 88.2, "asymmetry": 0.2, "Vzz_axis": "towards a neighbouring O"}, "Se": {"Vzz_1e21_V_per_m2": -35.3, "asymmetry": 0.11}, "O1": {"Vzz_1e21_V_per_m2": -1.36, "asymmetry": 0.66, "isotope": "17O", "quadrupole_coupling_size_MHz": 0.84, "highest_NQR_line_MHz": 0.235}, "O2": {"Vzz_1e21_V_per_m2": 13.0, "asymmetry": 0.18, "isotope": "17O", "quadrupole_coupling_size_MHz": 8.08, "highest_NQR_line_MHz": 2.41}, "O3": {"Vzz_1e21_V_per_m2": 12.8, "asymmetry": 0.15, "isotope": "17O", "quadrupole_coupling_size_MHz": 7.94, "highest_NQR_line_MHz": 2.37}, "O4": {"Vzz_1e21_V_per_m2": 13.5, "asymmetry": 0.29, "isotope": "17O", "quadrupole_coupling_size_MHz": 8.37, "highest_NQR_line_MHz": 2.47}, "O5": {"Vzz_1e21_V_per_m2": -3.22, "asymmetry": 0.53, "isotope": "17O", "quadrupole_coupling_size_MHz": 1.99, "highest_NQR_line_MHz": 0.569}, "O6": {"Vzz_1e21_V_per_m2": 1.15, "asymmetry": 0.25, "isotope": "17O", "quadrupole_coupling_size_MHz": 0.712, "highest_NQR_line_MHz": 0.211}, "O7": {"Vzz_1e21_V_per_m2": 0.92, "asymmetry": 0.07, "isotope": "17O", "quadrupole_coupling_size_MHz": 0.572, "highest_NQR_line_MHz": 0.172}}}, "ground_state": {"method": "r²SCAN", "program": "dft", "energy_above_hull_meV_per_atom": 0, "magnetic_order": "none"}, "notes_on_the_results": {"notes": ["Where the asymmetry is near 1, Vzz's sign and axis say little."]}, "run_times": {"this_property": ["r²SCAN single point with electric field gradients (21 atoms, 120 k-points, 800 eV cutoff): 73 s on 16 vCPUs (AMD EPYC)."]}}